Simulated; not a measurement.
{"formula": "RuZn2Si", "space_group": "P6_3/mmc", "property": "Mössbauer parameters", "of": {"nucleus": "99Ru"}, "method": {"name": "r²SCAN", "program": "dft", "known_error": "In our tests its isomer shifts missed 11 measured ones by 0.06 mm/s on average, of a range of 1.9."}, "notes": ["The parameters are for atoms at rest. Velocities are for the γ ray of 89.4 keV. The coupling is eQVzz, for the excited level's tabulated quadrupole moment Q of +231 mb (Stone, IAEA, INDC(NDS)-0833, 2021).", "The isomer shift is against Ru metal, from the density at the nucleus by a straight line that is fitted to the measured shifts of 11 sites. Four of those are complex ions, which we calculated in salts of our own choice. We haven't compared this nucleus's calculated couplings with measured ones."], "structure": {"cell": {"a": 3.98, "c": 8.512}, "sites": [["Ru", "2c", "1/3", "2/3", 0.25], ["Zn", "4f", "1/3", "2/3", 0.5656], ["Si", "2b", 0, 0, 0.25]], "relaxed_in": "r²SCAN", "starting_structure": "a calculated one from the Alexandria database"}, "values": {"sites": {"Ru": {"isomer_shift_mm_per_s": -0.19, "quadrupole_coupling_mm_per_s": -1.05, "Vzz_1e21_V_per_m2": -13.5, "asymmetry": 0, "Vzz_axis": "along c"}}}, "ground_state": {"method": "r²SCAN", "program": "dft", "energy_above_hull_meV_per_atom": 89, "magnetic_order": "none"}, "notes_on_the_results": {"notes": ["By Löwdin's projections, Ru's d orbitals hold 7.88 electrons, and dxy + dx²−y² − (dxz + dyz)/2 − dz² is −0.24, with z along the axis of Vzz. These counts move charge from anions to cations, so they compare only between sites with like neighbours, and to about 0.03 electron. A positive imbalance makes Vzz more positive, but uneven p orbitals, which aren't counted, often outweigh it."]}, "run_times": {"this_property": ["r²SCAN single point with electric field gradients (8 atoms, 4,410 k-points): 9 s on 16 vCPUs (AMD EPYC).", "r²SCAN single point with electric field gradients (8 atoms, 2,048 k-points): 35 s on 4 vCPUs (Intel Xeon).", "r²SCAN single point (8 atoms, 882 k-points): 23 s on 4 vCPUs (Intel Xeon).", "Together these used 6.3 vCPU-minutes."]}}